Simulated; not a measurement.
{"formula": "RbBaUS4", "space_group": "I4mm", "property": "band gap", "method": {"name": "HSE06, without phonons or spin–orbit coupling", "program": "dft", "known_error": "We have no test on such magnets, and in our tests on four magnetic dioxides of actinides HSE06 missed the measured gap by 0.3 eV on average."}, "notes": ["Whether the gap is direct is judged in the zone of the magnetic cell, which is twice as large as the crystal's primitive cell and folds its bands.", "Spin–orbit coupling, which is left out, splits a partly filled f shell, and may change this gap markedly.", "The remaining notes are on the crystal's structure and ground state.", "A partly filled 5f shell has several states in r²SCAN, and a calculation can end in one that is up to 0.1 eV per atom above the lowest, with another gap and another ranking of the magnetic orders.", "The ground state's moments on uranium are the spins alone, without the orbital moments that spin–orbit coupling brings. The real moments on uranium, and their order, may be quite different, or they may vanish.", "r²SCAN puts the filled 5f levels of uranium too high and the empty ones too low, so the real gap may be much wider than r²SCAN's.", "r²SCAN+rVV10 can choose the wrong magnetic order, or give one to a crystal that really has none."], "caution": "The crystal's structure or ground state is in some doubt; see the notes after the results.", "values": {"band_gap_eV": 2.14, "gap_type": "direct", "least_direct_gap_eV": 2.14, "band_gap_with_spin_orbit_eV": null}, "structure": {"cell": {"a": 5.184, "c": 15.912}, "sites": [["Rb", "2a", 0, 0, 0], ["Ba", "2a", 0, 0, 0.284], ["U", "2a", 0, 0, 0.6396], ["S", "2a", 0, 0, 0.4807], ["S", "2a", 0, 0, 0.8008], ["S", "4b", 0, 0.5, 0.1491]], "relaxed_in": "r²SCAN+rVV10", "starting_structure": "a calculated one from the Alexandria database"}, "ground_state": {"method": "r²SCAN+rVV10", "program": "dft", "energy_above_hull_meV_per_atom": 5, "band_gap_eV": 1.14, "band_gap_with_spin_orbit_eV": 0.77, "magnetic_order": "antiferromagnetic", "kind_of_order_is_decided_in_this_method": false}, "notes_on_the_results": {"notes": ["HSE06 with spin–orbit coupling isn't set up here for magnets. The change that the coupling makes in r²SCAN+rVV10 would leave a gap of 1.78 eV, but what it does to this partly filled shell there needn't hold in HSE06.", "The remaining notes are on the crystal's structure and ground state.", "Its orders lie further apart than couplings of spins could put them, mostly by their fillings of the 5f orbitals, so the order is in doubt."]}, "run_times": {"this_property": ["HSE06 single point with band energies (14 atoms, 3×3×3 k-mesh, bands at 5 k-points, spin-polarised): 4.5 min on 16 vCPUs (AMD EPYC).", "HSE06 single point with band energies (14 atoms, 3×3×3 k-mesh, bands at 5 k-points, spin-polarised): 6.0 min on 32 vCPUs (Intel Xeon).", "PBEsol+U single point, 2 runs (14 atoms, 6 k-points, spin-polarised): 18 to 24 s each on 4 vCPUs (Intel Xeon).", "PBEsol+U search for the lowest filling of the orbitals (14 atoms, 6 k-points, spin-polarised, light settings): 17 s on 4 vCPUs (Intel Xeon).", "Together these used 4.4 vCPU-hours."]}}